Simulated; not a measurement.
{"formula": "Ba3Sr7Ca2", "space_group": "P2/m", "property": "orbital make-up of the electronic states", "method": {"name": "r²SCAN, with Löwdin's projections of the states", "program": "our DFT code", "known_error": "In our tests on 61 crystals, our DFT code and VASP agreed within 0.05 eV on a centre and 1 point on a share nine times in ten, but another choice of orbitals often changes a share by 10 to 60% of itself, and typically moves a centre by 0.1 eV, or by 0.3 for an early metal's d and 0.7 for a metal's p."}, "notes": ["Our DFT code projects the states on free atoms' orbitals, made orthogonal by Löwdin's method, and our own script averages over energy, so counts and shares are approximate.", "A shell's centre is the mean energy of the middle 80% of its filled states, over all its element's atoms, and its marks are the means around their 10% and 90% points. Its count includes its share of the bonds, so a formally empty shell has one too.", "Energies are from the Fermi level, and states are counted down to −17 eV. A shell may have gaps between its marks, so its centre is a mean and needn't be a level. Weight in a distant band can pull a mark far out, and the centre too.", "Densities of states are of both spins, and are converged to about 5%, except beside narrow peaks and in dips. Those at the Fermi level are averaged over about 0.1 eV, so beside a steep edge they take in its tail.", "The rest of the states lies in shells that aren't named, such as most elements' outer s, or in no orbital, as between the atoms. Most metals' empty p shells aren't projected on, so their neighbours' counts and shares take in part of that weight.", "The empty d shells of Ba, Sr and Ca are projected on for the shares, and not for the counts.", "The d shells of Ba, Sr and Ca are wide enough to take in part of the neighbours' states, so their weight at the Fermi level can be too high.", "These states are calculated without spin–orbit coupling, which would split Ba 5p."], "caution": "The crystal's structure or ground state is in some doubt; see the notes after the results.", "values": {"filled_shells": {"Ba 5p": {"electrons_per_atom": 6.0, "centre_eV": -14.6, "lower_mark_eV": -14.7, "upper_mark_eV": -14.5}}, "states_at_the_fermi_level_per_eV_per_atom": 0.83, "mean_states_per_eV_per_atom_in_ranges_from_the_fermi_level": {"−1.5 to 0 eV": 0.89, "−0.3 to 0 eV": 0.87, "0 to 0.3 eV": 0.95, "0 to 1.5 eV": 1.61}, "shares_at_the_fermi_level_percent": {"Sr 4d": 44, "Ba 5d": 27, "Ca 3d": 10, "the rest": 19}, "states_at_the_fermi_level_per_eV_per_atom_of_its_element": {"Ba 5d": 0.91, "Sr 4d": 0.63, "Ca 3d": 0.48}}, "structure": {"cell": {"a": 7.122, "b": 4.297, "c": 22.665, "beta": 93.15}, "sites": [["Ba", "1a", 0, 0, 0], ["Ba", "2n", 0.2787, 0.5, 0.64], ["Sr", "1e", 0.5, 0.5, 0], ["Sr", "2m", 0.2438, 0, 0.4613], ["Sr", "2m", 0.3176, 0, 0.8222], ["Sr", "2n", 0.1767, 0.5, 0.149], ["Ca", "2m", 0.2033, 0, 0.2935]], "relaxed_in": "r²SCAN", "starting_structure": "a calculated one from the Alexandria database"}, "ground_state": {"method": "r²SCAN", "program": "our DFT code", "energy_above_hull_meV_per_atom": 63, "magnetic_order": "ferromagnetic"}, "notes_on_the_results": {"notes": ["Within 1.5 eV of the Fermi level the density of states, per eV and atom and averaged over about 0.1 eV, is highest (1.93) at +0.95 eV. Within 1.5 eV of the Fermi level it is lowest (0.63) at the lower end of that range.", "The remaining notes are on the crystal's structure and ground state.", "The crystal's relaxation moved far from the starting structure.", "DFT often gives a metal weak moments that the real one lacks, so this one's may not be real."]}, "run_times": {"this_property": ["Our DFT code, r²SCAN single point with density of states, 2 runs (12 atoms, 120 k-points, 405-point k-mesh for the density of states, spin-polarised): 16 to 38 min each on 16 vCPUs.", "Our DFT code, r²SCAN single point with density of states (12 atoms, 312 k-points, 405-point k-mesh for the density of states, spin-polarised): 13 min on 32 vCPUs (Intel Xeon).", "Our DFT code, r²SCAN single point with density of states, with its SCF unconverged (12 atoms, 312 k-points, 405-point k-mesh for the density of states, spin-polarised): 9.0 min on 16 vCPUs (Intel Xeon).", "Together these used 24 vCPU-hours.", "Of these, the runs added for the analysis of the shells (methods run: r²SCAN) used 14 vCPU-hours.", "Of these, the runs added for the analysis of the Fermi level (methods run: r²SCAN) used 10 vCPU-hours.", "A calculation may also rest on runs that weren't added for it."]}}